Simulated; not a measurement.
{"formula": "LaNi4B", "space_group": "P6/mmm", "property": "surface energy and work function", "of": {"face": "(1 0 -1 1)", "termination": "half a plane of La, with Ni at 0.62 Å beneath it as cut"}, "method": {"name": "r²SCAN on a slab", "program": "dft", "known_error": "In our r²SCAN tests, work functions were 0.2 eV too low on average and up to 0.7 (37 faces of 16 crystals), and five elements' mean surface energies within 21% of measurement; compounds' are untested."}, "notes": ["The slab has no spin, so any moment that Ni would take up at the face is left out.", "The surface stress is rough: in our test on one face of a metal, it went from 0.8 to 1.9 N/m with the mesh and the thickness.", "The cut leaves half of one plane on each side, and a face that ends in a whole plane can have very different values.", "The cut breaks 28.8 La–Ni (2.91 to 3.26 Å), 24.0 Ni–Ni (2.51 to 2.93 Å), 7.2 La–B (2.93 Å), 4.8 Ni–B (2.04 Å) and 2.4 La–La (3.47 Å) bonds per nm², for the two new faces together.", "The slab is bare and stoichiometric. A learned potential (PET-OMat) chose its cut and starting positions, from which r²SCAN relaxed it. A reconstruction may have been missed, and no other thickness was tried."], "structure": {"cell": {"a": 5.074, "c": 6.931}, "sites": [["La", "1a", 0, 0, 0], ["La", "1b", 0, 0, 0.5], ["Ni", "2c", "1/3", "2/3", 0], ["Ni", "6i", 0.5, 0, 0.2946], ["B", "2d", "1/3", "2/3", 0.5]], "relaxed_in": "r²SCAN", "starting_structure": "a calculated one from the Materials Project", "slab": {"atoms": 72, "thickness_A": 11.1, "surface_cell": {"a": 8.59, "b": 10.15, "gamma": 107.2}}}, "values": {"surface_energy_J_per_m2": 1.75, "work_function_eV": 3.37, "tensile_surface_stress_averaged_over_directions_N_per_m": 2.1, "outer_atoms_move_out_from_slab_middle_A": {"La": 0.13}}, "ground_state": {"method": "r²SCAN", "program": "dft", "energy_above_hull_meV_per_atom": 0, "magnetic_order": "none"}, "notes_on_the_results": {"notes": ["Another cut of this face gives 1.79 J/m², as the mean of its two sides."]}, "run_times": {"this_property": ["The learned potential PET-OMat, first guess at the structure, which DFT may not use (12 atoms): 9 s on 4 vCPUs (AMD EPYC).", "The learned potential PET-OMat, screening and relaxations of candidate slabs, 3 runs (at most 112 atoms): from 73 s (1 face) to 2.2 min (12 faces) on 16 vCPUs, summing to 4.9 min.", "r²SCAN relaxation in a fixed cell, 4 runs (cell with vacuum): from 26 s (24 atoms, 64 k-points, 4 steps) to 5.1 min (72 atoms, 20 k-points, 5 steps) on 16 vCPUs (Intel Xeon), summing to 10 min.", "r²SCAN single point, 6 runs: from 33 s (24 atoms, 121 k-points, cell with vacuum) to 6.2 min (72 atoms, 42 k-points, cell with vacuum) on 16 vCPUs (Intel Xeon), summing to 16 min.", "r²SCAN single point, 2 runs (12 atoms): 36 s (1,210 k-points) and 3.4 min (1,320 k-points) on 4 vCPUs (Intel Xeon).", "Together these used 8.6 vCPU-hours.", "These runs were for 4 cuts of its faces together."]}}